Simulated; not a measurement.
{"formula": "PbTiO3", "space_group": "R-3c", "property": "spin–orbit splittings at the band edges", "method": {"name": "r²SCAN with spin–orbit coupling", "program": "dft", "known_error": "In our tests on 11 semiconductors with no atom heavier than tellurium, r²SCAN's split-off energies were typically 5% under the measured ones (in Carrier and Wei, arXiv:cond-mat/0403409), while its gaps are usually too narrow, and its spin splittings have had only one test against measurement (Sakano et al., arXiv:1205.3005)."}, "notes": ["The bands, and so the gap, were made self-consistent with spin–orbit coupling, with no atom moved.", "The crystal has an inversion, which with time reversal keeps every level twofold, so no band's spins are split.", "Coordinates of k are in the reciprocal axes of the conventional cell.", "The remaining notes are on the crystal's structure and ground state.", "A real form can lie above another if it is made at high pressure or temperature. DFT can also misrank two forms, as r²SCAN puts rutile above anatase, and hcp Co above bcc.", "The gap in r²SCAN is typically 20 to 30% too narrow, by our tests."], "caution": "The crystal's structure or ground state is in some doubt; see the notes after the results.", "values": {"r²SCAN_gap_without_the_coupling_eV": 1.87, "r²SCAN_gap_with_the_coupling_eV": 1.83, "valence_top_at": "zone-boundary point k = (0, 0.5, 1)", "conduction_bottom_at": "Γ", "valence_spin_splitting_meV": 0, "valence_spin_splitting_coefficient_α_eV_Å": 0, "conduction_spin_splitting_meV": 0, "conduction_spin_splitting_coefficient_α_eV_Å": 0}, "structure": {"cell": {"a": 5.567, "c": 13.618}, "sites": [["Pb", "6a", 0, 0, 0.25], ["Ti", "6b", 0, 0, 0], ["O", "18e", 0.4816, 0, 0.25]], "relaxed_in": "r²SCAN", "starting_structure": "a calculated one from the Open Quantum Materials Database"}, "ground_state": {"method": "r²SCAN", "program": "dft", "energy_above_hull_meV_per_atom": 29, "magnetic_order": "none"}, "notes_on_the_results": {"notes": ["Without the coupling, the conduction edge at Γ has three levels within 2.6 meV. With it, the second pair of levels there lies 1.3 meV higher than the first, and the third 36 meV higher. The closest fit to one threefold level has a split-off energy of 36 meV, with the reverse of the coupling's sign in p orbitals. That doesn't count as a value, since unrelated levels can fit so small an energy by chance.", "Without the coupling, the valence edge isn't a threefold level that lies clear of the other bands, so it gets no split-off energy.", "The remaining notes are on the crystal's structure and ground state.", "The crystal lies 29 meV per atom above another structure of this formula, a measured one (COD 2107521) in space group P4mm."]}, "run_times": {"this_property": ["r²SCAN+SOC single point with band energies (10 atoms, 4×4×4 k-mesh, with a search for the band edges over many further k-points): 6 s on 16 vCPUs (AMD EPYC)."]}}